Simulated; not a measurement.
{"formula": "C9H14GdN3O10", "space_group": "P-1", "property": "magnetic ordering temperature, exchange couplings and magnons", "method": {"name": "r²SCAN+rVV10 fit to collinear orders' energies, with a classical Monte Carlo", "program": "The DFT code and UppASD 6.0.2", "known_error": "Our tests had too few crystals with such spins to give its error."}, "notes": ["These values belong to the calculated collinear order, which may well not be the real one, and another order would have others.", "The couplings are from the energies of collinear orders, with the relaxed crystal held. 13 runs were made, in cells of up to 148 atoms. The k-meshes have 8 to 18 points.", "The Curie–Weiss temperature is much rougher than an ordering temperature, and can have the wrong sign where couplings compete.", "A coupling's neighbours are the number of such pairs that an atom of its first site has, on average.", "With the same couplings, quantum spins S would have mean-field and Curie–Weiss temperatures (S + 1)/S times as large as these classical ones.", "The model leaves out the spins' dipolar energy, which matters where they order at a few kelvin.", "The remaining notes are on the crystal's structure and ground state.", "The gap in r²SCAN+rVV10 is typically 20 to 30% too narrow, by our tests.", "r²SCAN+rVV10 can choose the wrong magnetic order, or give one to a crystal that really has none."], "caution": "Some of these results are doubtful; see the notes after them.", "values": {"curie_temperature_K": null, "mean_field_temperature_K": 1.5, "curie_weiss_temperature_K": 1.5, "model_keeps_the_order": true, "magnon_bandwidth_meV": 0.22, "mean_spins_with_what_they_induce_μB": {"Gd": 7.0}, "chief_couplings": [{"pair": "Gd–Gd", "distance_Å": 4.06, "neighbours": 1, "J_meV": 0.17}, {"pair": "Gd–Gd", "distance_Å": 4.1, "neighbours": 1, "J_meV": 0.21}, {"pair": "Gd–Gd", "distance_Å": 8.14, "neighbours": 2, "J_meV": 0.0}]}, "structure": {"cell": {"a": 8.143, "b": 8.801, "c": 10.502, "alpha": 82.21, "beta": 71.88, "gamma": 71.24}, "sites": [["N", "2i", 0.2106, 0.2309, 0.0767], ["N", "2i", 0.2226, 0.119, 0.2907], ["N", "2i", 0.2812, 0.3666, 0.2179], ["H", "2i", 0.0644, 0.5767, 0.3893], ["H", "2i", 0.0882, 0.6985, 0.2434], ["H", "2i", 0.0804, 0.1548, 0.9693], ["H", "2i", 0.1259, 0.3401, 0.9111], ["H", "2i", 0.252, 0.7756, 0.7659], ["H", "2i", 0.2443, 0.8506, 0.9915], ["H", "2i", 0.2633, 0.6591, 0.6563], ["H", "2i", 0.2826, 0.6707, 0.966], ["H", "2i", 0.2783, 0.4084, 0.5552], ["H", "2i", 0.4088, 0.5444, 0.1545], ["H", "2i", 0.4167, 0.4524, 0.3137], ["H", "2i", 0.4193, 0.0163, 0.8944], ["H", "2i", 0.4229, 0.3956, 0.6244], ["H", "2i", 0.4532, 0.1984, 0.8183], ["Gd", "2i", 0.2483, 0.9887, 0.5115], ["C", "2i", 0.1604, 0.6301, 0.3147], ["C", "2i", 0.1805, 0.2188, 0.949], ["C", "2i", 0.1943, 0.7476, 0.3856], ["C", "2i", 0.2102, 0.0993, 0.1691], ["C", "2i", 0.2558, 0.3623, 0.0948], ["C", "2i", 0.253, 0.2502, 0.3166], ["C", "2i", 0.3198, 0.0902, 0.7283], ["C", "2i", 0.3302, 0.5007, 0.2479], ["C", "2i", 0.3551, 0.1308, 0.8491], ["O", "2i", 0.0602, 0.8569, 0.4507], ["O", "2i", 0.1626, 0.1003, 0.7293], ["O", "2i", 0.1983, 0.9749, 0.1374], ["O", "2i", 0.2503, 0.7701, 0.6732], ["O", "2i", 0.2605, 0.2645, 0.4323], ["O", "2i", 0.2718, 0.4685, 0.0076], ["O", "2i", 0.2926, 0.773, 0.9212], ["O", "2i", 0.2989, 0.4553, 0.6253], ["O", "2i", 0.3512, 0.7404, 0.3853], ["O", "2i", 0.451, 0.039, 0.624]], "relaxed_in": "r²SCAN+rVV10", "starting_structure": "a measured one from the Crystallography Open Database"}, "ground_state": {"method": "r²SCAN+rVV10", "program": "dft", "energy_above_hull_meV_per_atom": 104, "magnetic_order": "ferromagnetic", "kind_of_order_is_decided_in_this_method": false}, "notes_on_the_results": {"notes": ["They are fitted to E = −Σ J e·e over pairs of unit vectors, so a positive J favours parallel spins. There are 5 couplings, out to 9.8 Å, which take in those of longer bonds. Of the couplings, 2 are too small to tell from none, and taken as none. The fit misses the energies by 0.00 meV per spin, where those energies span 0.38 meV per spin.", "All of one atom's couplings add up to: Gd +0.38 meV.", "In the model this order is stable against every small turn, so no spiral, canting or other order lies lower.", "In a classical Monte Carlo (UppASD) it orders at 0.05 K, against 1.5 K in mean field. Its couplings of over a twentieth of the strongest join the spins only into chains. The Monte Carlo's figure then rests on what little holds the order together, and on the shape of the sample that was simulated, so it isn't given as a value. Whether and where the real crystal orders would also depend on quantum fluctuations and on the anisotropy, which is left out.", "The magnons are from linear spin-wave theory without anisotropy, and some spins twist almost freely, at least in one direction, so no stiffness is given for the long waves.", "The remaining notes are on the crystal's structure and ground state.", "The magnetic order is undecided, since the lowest states are too close to rank with confidence."]}, "run_times": {"this_property": ["r²SCAN+rVV10 single point, 13 runs (spin-polarised): from 22 s (74 atoms, 18 k-points) to 54 s (148 atoms, 12 k-points) on 16 vCPUs (AMD EPYC), summing to 8.1 min.", "UppASD, classical Heisenberg Monte Carlo temperature scan with the model's ground state and spin waves (2 spins and 4 couplings per cell, supercells of some thousands of spins): 22 s on 16 vCPUs (AMD EPYC).", "Together these used 2.3 vCPU-hours."]}}